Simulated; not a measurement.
{"film": "W", "face": "W(110)", "precursor": "WCl5", "co_reactants": ["CH3OH"], "about": "A calculated cycle of thermal atomic layer deposition (ALD), in growth on one face of the film itself, so it says nothing of nucleation on another material. Its values are calculated, and use a measurement only where they say so. The precursor and the process may never have been tried, and volatility wasn't calculated. * marks an adsorbed species, (g) a gas and (s) a solid. Formulas show which atoms are joined, and no multiple bonds.", "caveat": "In rev-vdW-DF2's tests of this slab with Cl, CO and an adatom, a finer k-mesh than the energies' moved an energy of adsorption by up to 0.04 eV (2.1%), a wider cell (where the site was the same) by 0.010 eV (0.5%), and more held layers by 0.02 eV (0.8%), where the percentages are of those energies' mean size.", "series": ["Thermal ALD on W(110) with CH3OH, in which the metal's precursor changes", "Thermal ALD on W(110) from WCl5, in which the co-reactant changes", "Thermal ALD from WCl5 and CH3OH, in which the film or its face changes"], "conditions": "WCl5 at 10 Pa for 2 s, then CH3OH at 100 Pa for 10 s, each followed by 5 s in vacuum.", "method": {"slab": "The slab was cut from the crystal at rev-vdW-DF2's lattice (a = 3.172 Å), and is 6.7 Å thick, with its lowest 50% of atoms held.", "dft": "Plane-wave PAW DFT in our DFT code. Each adsorbed fragment and each step was calculated alone on a slab about 11 to 14 Å wide. Learned potentials proposed poses and paths, and rev-vdW-DF2 gave the structures and the adsorbates' harmonic vibrations. r²SCAN+rVV10, optB88-vdW and RPBE are single points on those. optB88-vdW is close kin to rev-vdW-DF2, so their agreement shows little. RPBE has no dispersion, and can leave a molecule unbound on those structures, which acts as a false barrier to its landing, so its kinetics means little for bulky precursors.", "network": "The steps were listed by rule: the loss of each ligand, the scissions of small fragments, chosen transfers of H and of ligands, and the ways to volatile products. A step outside that list may be faster. A metal complex or silane that any of our cycles doses is taken only in the pose in which it lands, even where a step makes it on the face. Some have a form that is lower by 0.2 to about 2 eV, so such a step can be far too slow. No step here joins C* to C2*, which can matter. ", "rates": "Harmonic transition-state theory, on the adsorbates' own modes less a saddle's lowest, with those under 50 cm⁻¹ raised to that, and ideal gases with their full entropy. There's no tunnelling, and equivalent paths count once. Diffusion and a molecule's landing in its adsorbed state are assumed to have no barrier. An atom joins or leaves a solid, with no barrier, as a bare adatom. On a flat face a lone one usually lies well above the solid, so the last ligand may leave more easily at a real step or island. A metal atom can also do so with one of the face's O, as at a kink, and in a further run with one halogen. Either can give etching, which may or may not be real. Where DFT's layers of a compound film's own elements, or of Al or Zn, gather into islands, atoms also pass straight between those and the solids, which can speed etching as well as growth, though a step's values are a lone adatom's. Other atoms first have to leave theirs.", "simulation": "Our own mean-field rate equations, with 15 sites a nm² and nothing fitted to measurements, ran from the clean face for up to 100 cycles. Residues can go on building up for thousands, so even a growth that isn't marked as still changing may later fall, or stop. By-products never return, one with a metal, Si or B but no C or H leaves no faster than its vapour pressure in that functional allows (where it isn't also a reactant, and the calculated solids and 100 Pa of O2 can make it up; RPBE's is often many powers of ten above the others', and can give false etching), and the face keeps its structure. In a cycle, residues stay on top and block the face, and a solid that their chemical potentials favour is only noted. The precursor was also run by itself, on the steps that all its cycles on this face share, and once more with its metal's carbides, nitrides, oxides and phosphides free to grow and one atomic layer of the film within reach. Any carbon of its own can also become graphite, with no barrier, in a third such run, and in no other. In those three its own O, and its N except on a nitride, are crowded as its other fragments are. No other solid has a surface of its own, so the model can miss the growth of an oxide that ends a real window. The cycles ended sooner only where they repeated exactly, or were very slow to integrate. Any others are marked as still changing if their deposit varied by over 5% plus 0.005 atoms a nm² in the last 30, unless they swing. A swing's mean can depend on the time steps. Bare foreign adatoms that are under 1e-20 a site name no solid, unless the face also holds islands of them, or bare carbon chains.", "crowding": "A fragment's binding weakens as in DFT's layers of it, or of one with the same two or more atoms other than H, and steeply beyond the densest, which a small cell can make too sharp for a large ligand. Any other, and NH3, is raised by the layer's spreading pressure times its van der Waals footprint, and if it's volatile by at most its binding. Any attraction in DFT's layers is left out, unless single atoms gather into islands. A gas with a calculated vapour pressure counts as volatile above 1e-4 Pa, a sharp switch that can itself start or stop the growth. Only this cycle's own layers lend their curves, so another cycle on this face may crowd the same fragment differently. A molecule that may lie on top of the layer takes almost no room, so one that evaporates slowly can pile up past a layer. A metal complex's saddle is raised as its reactants are, and any other by the mean of its two sides. There are no hydrogen bonds between unlike species, so NH3 and H2O are hindered too much. In 5678 of our rev-vdW-DF2 calculations of a fragment or a saddle in a layer of another, made after this rule was chosen, the mean rise was 0.52 eV, and 0.80 eV by this rule, whose mean error was 0.50 eV (77% of the rises' mean size). 40% of those layers were of O, CO, Cl or F, and 75% on pure metals. A full layer can jam, since a step's products need their whole size in it, which can give a false lack of growth. Growth can be very sensitive to those sizes: making one residue 7% smaller cut one cycle's a hundredfold, and giving fragments that differ only in H their own sizes, in place of one, moved some onsets by over 200 K, in several functionals alike. The model also assumes that H crowds only H, that bare metal atoms crowd only each other, that a co-reactant's own O, N, halogen, Si, B, Al or Zn species crowd only each other (but for O beside a halide or oxide precursor), and that all the rest crowd each other. In DFT's layers those groups do crowd each other. The assumption stands in for a real layer's defects and for reactions on top of it, so the groups' amounts can add up to more than a real face holds. One further run has a single group."}, "checks_against_measurements": ["This model missed our pass mark against published processes (70% of each outcome right, and temperatures within 50 K, better than guessing their median and 75% in order). So did an earlier version, whose cases guided its changes. It ran at its own doses, on flat faces, and is fitted to no case, but wasn't built blind to any. Growth counted, self-limited or not, at any temperature that the paper tried, unless one foreign solid stayed favoured. The figures are rev-vdW-DF2's. Its new cases are too few for a pass. Of 6 processes that grew the metal, it grew it in 3, but all of those are just old cases with one more dose. In 6 that grew an oxide or a nitride, it grew no metal, but nothing else either. For 7 precursors, its temperatures of decomposition were a mean 219 K from the published ones (42% of the absolute temperature; +162 K with its sign), or 120 K (23%; +40 K) if their carbon can become graphite, against 85 K for guessing their median. Many of the published ones are only upper bounds, and one is disputed. On the old cases, which are no test of the changes, it grew the metal in 19 of the 24 that did (RPBE in 4, and rev-vdW-DF2 in 2 if every adsorbate crowds every other), and wrongly in 3 of the 11 that didn't. It was off by 78 K (16%; +58 K) in 18 lowest reported temperatures of growth, against 47 K for guessing, and by 267 K (50%; +255 K) in 8 of decomposition, or 126 K (24%; +37 K) with graphite, against 86 K. Temperatures outside 50 to 650 °C count as those ends, and without graphite 9 of the 15 precursors didn't decompose below 650 °C. Most of the processes that grew the metal burn the ligands of Ru, Rh or Ir, and none confirms the model's growth from a chloride, or of a silicide or an aluminide.", "The model also missed our pass mark on published processes for Co, Cu, Ni, Pt, W and four nitrides, with no silicide or aluminide among them. They were listed beforehand, but the model was then changed after runs on closely related cycles, and a few weren't calculated. In rev-vdW-DF2 it grew the metal in 13 of 15 that did (7 if every adsorbate crowds every other, and 4 in RPBE), though two of those were only a Cu precursor's own decomposition. The count stayed at 13 until more of nitrogen's steps were added, which made it 14, but that came after these results had been seen, so the gain is no test. It grew the metal in just 2 of 12 more that had been set aside as poorer tests. It grew a conducting nitride in 2 of 10 that did, and only from 450 °C. Of 28 that gave an oxide, another nitride or nothing, it wrongly grew the conductor in 11 (4 with that crowding), and nothing in 14. With O₂ or O₃ as the only co-reactant, all 12 processes of Co, Cu, Ni and W really gave oxides, but it gave the metal in 7. It was off by a mean 122 K (23% of the absolute temperature; +89 K with its sign) in 11 lowest reported temperatures of growth, most of all on the nitrides, against 79 K for guessing their median. In 11 temperatures of decomposition, many only bounds and none on Cu or Ni, it was off by 264 K (51%; +264 K), or 135 K (26%; +84 K) with graphite, against 66 K. Those figures count as 650 °C the 2 that didn't grow below that, and the 7 that didn't decompose (1 with graphite).", "Against the tabulated enthalpies of 26 whole reactions of 12 precursors (halides, carbonyls and RuO₄), for each molecule of precursor, the mean absolute error was 1.57 eV (47% of the mean size) in rev-vdW-DF2, 1.59 (47%) in r²SCAN+rVV10, 1.94 (57%) in optB88-vdW and 1.76 (52%) in RPBE. Every one was too far uphill in every method, so the methods' spread doesn't show this error. VASP repeated three of them in all but RPBE, and was a further 0.05 to 0.36 eV uphill (2% to 13% of the error). In rev-vdW-DF2, 93 differences between them of over 0.3 eV (5.1 on average) were 15% off, and 95% had the right sign. So rev-vdW-DF2 missed our pass mark (0.5 eV and 15%). For 3 that burn two precursors' ligands, the mean absolute error was 5.53 eV (8.9% of the mean size) in rev-vdW-DF2, 4.46 (7.1%) in r²SCAN+rVV10, 5.67 (9.1%) in optB88-vdW and 4.88 (7.8%) in RPBE. So rev-vdW-DF2 missed our pass mark (the same).", "Against 15 barriers of small molecules on Ru, Rh, Ir and NiAl, derived from measurements (three are those of functionals that match molecular beams, one of them RPBE), the mean absolute error was 0.41 eV (46% of the mean size) in rev-vdW-DF2, 0.50 (55%) in r²SCAN+rVV10, 0.35 (39%) in optB88-vdW and 0.16 (18%) in RPBE. On average rev-vdW-DF2 put the 7 from the gas 0.56 eV (77%) too low, the 5 splittings on the surface 0.29 eV (31%) too low and the 3 recombinations 0.28 eV (22%) too high. In rev-vdW-DF2, 29 differences between them of over 0.2 eV (0.87 on average) were 58% off, and 86% had the right sign. So rev-vdW-DF2 missed our pass mark (0.2 eV and 25%, with differences under 50% off and 85% right in sign). RPBE met it. Trends between faces are barely tested. No measured case had a halogen, a precursor or a large ligand, or was on Mo or a silicide.", "Against 9 binding energies of H, O and small molecules on Ru, Rh and Ir, derived from measurements, the mean absolute error was 0.33 eV (29% of the mean size) in rev-vdW-DF2, 0.49 (43%) in r²SCAN+rVV10, 0.33 (29%) in optB88-vdW and 0.29 (25%) in RPBE. In rev-vdW-DF2, all of them were too strong. RPBE's error is mostly that of NH₃ and two alkanes, which it binds too weakly or not at all. In rev-vdW-DF2, 7 differences between them of over 0.2 eV (0.61 on average) were 25% off, and 100% had the right sign. So rev-vdW-DF2 missed our pass mark (0.2 eV and 25%, with differences under 50% off and 85% right in sign). Trends between faces are barely tested. No measured case had a halogen, a precursor or a large ligand, or was on Mo or a compound."], "this_network": {"fragments": 50, "steps": {"with a saddle": 74, "with no saddle on their lowest proposed path": 3, "with an estimated top": 4, "dropped, since a fragment of theirs falls apart by itself": 1}, "layers": 11}, "how_steps_are_given": "Each functional's list is the reaction energy and the barrier (electronic, in eV), and log10 of the rate constant per second at 200, 300 and 400 °C. All are for the bare face, and count from reactants that lie apart, so crowding changes them. A rate is the constant times each reactant's coverage, and a landing's is for one site at its dose's pressure. The bonds and the prefactor are rev-vdW-DF2's, and the prefactor goes with the electronic barrier at 300 °C. The lists of fastest steps rank only scissions, chosen transfers and desorption, and not additions or most other reverse steps, which may be faster.", "cycle": {"simulation": "rev-vdW-DF2's at 650 °C", "outcome": "self-limited growth, with solid WC favoured", "its last cycle's balance for each W atom, to two figures, without traces but with side reactions, which an endless supply of gas can make huge": "690 WCl5(g) + 420 CH3OH(g) → W(s) + 690 WCl4(g) + 8.4 HCHO(g) + 340 Cl2(g) + 410 CO(g) + 830 H2(g) + 5.9 HCl(g) + 13 Cl(g)", "doubt": "For its gases to leave at 650 °C, the model's crowding has to weaken their binding: WCl4's by at least 1.8 eV, Cl2's by at least 2.5 eV and Cl's by at least 1.4 eV. On a real face they may stay, or react in another way.", "route": "One closed route along that cycle's net flows, for one unit of W. Others run beside it, so its net reaction needn't be the balance.", "net": {"reaction": "WCl5(g) + 5/4 CH3OH(g) → W(s) + 5/4 CO(g) + 5 HCl(g)", "electronic energy, and free energy at 200, 300 and 400 °C with each gas at 1 bar, in eV": {"rev-vdW-DF2": [2.67, -0.36, -0.87, -1.39], "r²SCAN+rVV10": [3.0, -0.03, -0.55, -1.07], "optB88-vdW": [2.92, -0.11, -0.63, -1.15], "RPBE": [-0.71, -1.23, -1.75]}, "by_other_methods": {"about": "Enthalpy at 298 K, partly from measurement. The gases and the solid's free atoms are in each method, in Gaussians, with rev-vdW-DF2's vibrations. The atoms condense by their elements' measured enthalpies of sublimation (CRC Handbook, 2000), and a compound forms from its elements in rev-vdW-DF2. It has no spin–orbit coupling, whose lowering of a heavy atom would put deposition further downhill. No rate or simulation uses it. Against the tabulated enthalpies of 12 reductions of gaseous halides and oxides by H₂, the mean absolute error was 0.46 eV (20% of the mean size) in ωB97M-V, 0.55 (23%) in ωB97M(2) and 0.35 (15%) in CCSD(T). So ωB97M-V missed our pass mark (0.5 eV and 15%). On the 26 reactions by which the slabs' methods were checked, the mean absolute error was 0.72 eV (21% of the mean size) in ωB97M-V, 0.85 (25%) in ωB97M(2) and 0.32 (9.4%) in CCSD(T). On the 3 that burn ligands, the mean absolute error was 1.68 eV (2.7% of the mean size) in ωB97M-V, 1.68 (2.7%) in ωB97M(2) and 0.32 (2.1%) in CCSD(T) (on the 1 that gave a value). No scored case had Rh or Ir.", "enthalpy_at_25_°C_eV": {"CCSD(T)": 1.05, "ωB97M-V": 1.02, "ωB97M(2)": 1.47}}}, "doses": [{"dose": "WCl5", "sum": "WCl5(g) → W(s) + 5 Cl*", "steps": [{"step": "WCl5(g) → WCl5*", "rev-vdW-DF2": [-5.7, 0.0, 3.6, 3.6, 3.6], "r²SCAN+rVV10": [-6.14, 0.0, 3.6, 3.6, 3.6], "optB88-vdW": [-5.54, 0.0, 3.6, 3.6, 3.6], "RPBE": [-3.6, 0.0, 3.6, 3.6, 3.6]}, {"step": "WCl5* → WCl4* + Cl*, with no saddle by assumption", "note": "Many starts of WCl5* fell apart as they relaxed on the learned potential PET-MAD, so the simulation lets it split and rejoin with no saddle, beside any path that has one. DFT didn't test that.", "reaction_energy_eV": {"rev-vdW-DF2": -0.87, "r²SCAN+rVV10": -0.96, "optB88-vdW": -0.84, "RPBE": -0.74}}, {"step": "WCl4* → WCl3* + Cl*", "note": "In DFT further bonds parted beyond its top.", "rev-vdW-DF2": [-0.52, 0.02, 12.6, 12.6, 12.6], "r²SCAN+rVV10": [-0.58, 0.0, 12.8, 12.8, 12.8], "optB88-vdW": [-0.53, 0.03, 12.5, 12.5, 12.6], "RPBE": [-0.84, 0.07, 12.1, 12.2, 12.3], "bonds_at_the_saddle": "W–Cl 2.79 Å", "log10_prefactor": 12.8}, {"step": "WCl3* → WCl2* + Cl*", "rev-vdW-DF2": [-0.89, 0.41, 8.5, 9.3, 9.8], "r²SCAN+rVV10": [-1.0, 0.43, 8.3, 9.1, 9.6], "optB88-vdW": [-0.84, 0.41, 8.5, 9.3, 9.8], "RPBE": [-0.68, 0.56, 6.9, 7.9, 8.6], "bonds_at_the_saddle": "W–Cl 2.46 Å", "log10_prefactor": 12.8}, {"step": "WCl2* → WCl* + Cl*", "rev-vdW-DF2": [0.08, 0.74, 5.3, 6.7, 7.7], "r²SCAN+rVV10": [-0.05, 0.8, 4.7, 6.2, 7.3], "optB88-vdW": [0.09, 0.75, 5.3, 6.7, 7.7], "RPBE": [-0.1, 0.79, 4.8, 6.3, 7.3], "bonds_at_the_saddle": "W–Cl 3.09 Å", "log10_prefactor": 13.2}, {"step": "WCl* → W* + Cl*", "rev-vdW-DF2": [-0.03, 0.47, 7.5, 8.4, 9.0], "r²SCAN+rVV10": [-0.03, 0.55, 6.6, 7.6, 8.3], "optB88-vdW": [0.03, 0.49, 7.3, 8.2, 8.8], "RPBE": [0.32, 0.77, 4.3, 5.7, 6.7], "bonds_at_the_saddle": "W–Cl 2.92 Å", "log10_prefactor": 12.5}, {"step": "W* → W(s)", "reaction_energy_eV": {"rev-vdW-DF2": -1.3, "r²SCAN+rVV10": -1.36, "optB88-vdW": -1.22, "RPBE": -1.2}}]}, {"dose": "CH3OH", "sum": "5/4 CH3OH(g) + 5 Cl* → 5/4 CO(g) + 5 HCl(g)", "steps": [{"step": "CH3OH(g) → CH3OH*", "times": "5/4", "rev-vdW-DF2": [-0.9, 0.0, 5.2, 5.1, 5.1], "r²SCAN+rVV10": [-1.05, 0.0, 5.2, 5.1, 5.1], "optB88-vdW": [-0.92, 0.0, 5.2, 5.1, 5.1], "RPBE": [-0.32, 0.0, 4.8, 4.4, 4.2]}, {"step": "CH3OH* → CH3O* + H*", "times": "5/4", "rev-vdW-DF2": [-1.48, 0.32, 10.9, 11.2, 11.4], "r²SCAN+rVV10": [-1.67, 0.31, 10.9, 11.2, 11.4], "optB88-vdW": [-1.46, 0.37, 10.3, 10.7, 11.0], "RPBE": [-1.22, 0.47, 9.3, 9.9, 10.3], "bonds_at_the_saddle": "O–H 1.19 Å", "log10_prefactor": 14.0}, {"step": "CH3O* → HCHO* + H*", "times": "5/4", "rev-vdW-DF2": [-0.39, 0.85, 5.1, 6.4, 7.3], "r²SCAN+rVV10": [-0.58, 0.86, 5.0, 6.3, 7.3], "optB88-vdW": [-0.25, 0.93, 4.2, 5.7, 6.7], "RPBE": [-0.3, 0.9, 4.5, 5.9, 6.9], "bonds_at_the_saddle": "C–H 1.50 Å", "log10_prefactor": 13.9}, {"step": "HCHO* → HCO* + H*", "times": "5/4", "rev-vdW-DF2": [-0.59, 0.33, 10.6, 11.0, 11.4], "r²SCAN+rVV10": [-0.68, 0.34, 10.5, 11.0, 11.4], "optB88-vdW": [-0.57, 0.37, 10.2, 10.7, 11.1], "RPBE": [-0.58, 0.35, 10.4, 10.9, 11.3], "bonds_at_the_saddle": "C–H 1.61 Å", "log10_prefactor": 14.0}, {"step": "HCO* → CO* + H*", "times": "5/4", "rev-vdW-DF2": [-0.02, 0.92, 5.1, 6.6, 7.7], "r²SCAN+rVV10": [-0.12, 0.94, 4.9, 6.5, 7.6], "optB88-vdW": [0.01, 0.96, 4.6, 6.2, 7.4], "RPBE": [-0.18, 0.79, 6.4, 7.7, 8.7], "bonds_at_the_saddle": "C–H 1.45 Å", "log10_prefactor": 14.7}, {"step": "CO* → CO(g)", "times": "5/4", "rev-vdW-DF2": [2.05, 2.05, -5.1, -1.4, 1.2], "r²SCAN+rVV10": [2.33, 2.33, -8.1, -3.9, -1.0], "optB88-vdW": [1.95, 1.95, -4.0, -0.5], "RPBE": [1.52, 1.52, 0.5, 3.2, 5.1], "log10_prefactor": 16.6}, {"step": "Cl* + H* → HCl*", "times": "5", "rev-vdW-DF2": [2.37, 2.38, -10.8, -6.2, -2.9], "r²SCAN+rVV10": [2.64, 2.66, -13.6, -8.5, -4.9], "optB88-vdW": [2.33, -10.2, -5.7, -2.5], "RPBE": [2.18, 2.19, -8.7, -4.5, -1.5], "bonds_at_the_saddle": "Cl–H 1.32 Å", "log10_prefactor": 14.8}, {"step": "HCl* → HCl(g)", "times": "5", "rev-vdW-DF2": [0.34, 0.34, 10.9, 11.4, 11.7], "r²SCAN+rVV10": [0.43, 0.43, 10.0, 10.6, 11.1], "optB88-vdW": [0.35, 0.35, 10.8, 11.3, 11.6], "RPBE": [-0.07, 0.0, 13.0, 13.1, 13.1], "log10_prefactor": 14.4}]}]}, "competing_reactions": {"fastest_steps_of_each_reactant_and_ligand": {"WCl5*": [{"step": "WCl5* → WCl4* + Cl*, with no saddle by assumption", "values": "as above"}, {"step": "WCl5* → WCl4* + Cl*", "rev-vdW-DF2": [-0.87, 0.1, 11.7, 11.9, 12.0], "r²SCAN+rVV10": [-0.96, 0.07, 12.1, 12.2, 12.3], "optB88-vdW": [-0.84, 0.11, 11.6, 11.8, 12.0], "RPBE": [-0.74, 0.13, 11.4, 11.6, 11.8], "bonds_at_the_saddle": "W–Cl 2.78 Å", "log10_prefactor": 12.8}, {"step": "WCl5* + H* → WCl4* + HCl*", "note": "Its top isn't a converged saddle, but is held where a learned potential's was.", "rev-vdW-DF2": [1.51, -5.0], "r²SCAN+rVV10": [1.68, 2.44, -10.7, -6.0, -2.8], "optB88-vdW": [1.48, 2.29, -9.0, -4.7, -1.6], "RPBE": [1.44, 2.26, -8.7, -4.4, -1.4], "log10_prefactor": 15.4}, {"step": "WCl5* → WCl5(g)", "rev-vdW-DF2": [5.7, 5.7, -41.7, -31.3, -24.0], "r²SCAN+rVV10": [6.14, 6.14, -46.4, -35.2, -27.3], "optB88-vdW": [5.54, 5.54, -40.0, -29.9, -22.8], "RPBE": [3.6, 3.6, -19.3, -12.8, -8.3], "log10_prefactor": 18.8}], "CH3OH*": [{"step": "CH3OH* → CH3O* + H*", "values": "as above"}, {"step": "CH3OH* → CH3OH(g)", "rev-vdW-DF2": [0.9, 0.9, 7.2, 8.7, 9.7], "r²SCAN+rVV10": [1.05, 1.05, 5.6, 7.4, 8.6], "optB88-vdW": [0.92, 0.92, 7.0, 8.5, 9.6], "RPBE": [0.32, 0.32, 13.0, 13.1, 13.1], "log10_prefactor": 16.6}, {"step": "CH3OH* → CH2OH* + H*", "rev-vdW-DF2": [-0.6, 0.72, 5.8, 6.8, 7.6], "r²SCAN+rVV10": [-0.8, 0.72, 5.8, 6.9, 7.6], "optB88-vdW": [-0.48, 0.82, 4.7, 6.0, 6.9], "RPBE": [-0.35, 0.91, 3.8, 5.2, 6.2], "bonds_at_the_saddle": "C–H 1.46 Å", "log10_prefactor": 13.2}]}, "the_precursor_alone": {"about": "One dose and purge of the precursor on the clean face at 400 °C, in rev-vdW-DF2's simulation.", "gases_given_off_less_taken_up_per_nm2": {"WCl5(g)": -5.9, "WCl4(g)": 4.0, "Cl2(g)": 1.4}, "left_on_each_nm2": {"Cl*": 10}, "doubt": "For its gases to leave at 400 °C, the model's crowding has to weaken their binding: WCl4's by at least 2.8 eV and Cl2's by at least 3.4 eV. On a real face they may stay, or react in another way.", "one_of_its_routes": "WCl5(g) → WCl4(g) + Cl*", "steps": [{"step": "WCl5(g) → WCl5*", "values": "as above"}, {"step": "WCl5* → WCl4* + Cl*, with no saddle by assumption", "values": "as above"}, {"step": "WCl4* → WCl4(g)", "rev-vdW-DF2": [5.45, 5.45, -38.6, -28.6, -21.7], "r²SCAN+rVV10": [5.6, 5.6, -40.1, -29.9, -22.8], "optB88-vdW": [5.3, 5.3, -36.9, -27.3, -20.5], "RPBE": [3.36, 3.36, -16.3, -10.2, -6.0], "log10_prefactor": 19.3}]}, "by_thermodynamics": {"about": "Each reactant's most favourable overall reaction by itself or with the film, whatever its rate, among the calculated solids and this network's gases, by rev-vdW-DF2's free energy at 300 °C.", "WCl5": "none", "CH3OH": {"reaction": "1.362 W(s) + CH3OH(g) → 0.02128 W17O47(s) + WC(s) + 2 H2(g)", "electronic energy, and free energy at 200, 300 and 400 °C with each gas at 1 bar, in eV": {"rev-vdW-DF2": [-1.29, -1.99, -2.04, -2.11], "r²SCAN+rVV10": [-1.2, -1.96, -2.02], "optB88-vdW": [-1.41, -2.11, -2.16, -2.23], "RPBE": [-0.6, -1.29, -1.35, -1.41]}}}, "decomposition_in_the_gas": {"method": "Single points in Gaussian bases in our DFT code, on PBE0-D3(BJ) structures, for the single steps that a search with the learned potential OrbMol-v2 found likeliest. Saddles have transition-state theory's rates, and bonds that break without one a ceiling, from rejoining at every collision. The rates are for 10 Pa of the vapour in 100 Pa of N2, and are forward ones alone, so less is lost where the products rejoin. Surfaces, chains and routes of several steps aren't counted, and can be far faster. Against 5 measured rates of silanes' and aluminium alkyls' eliminations at high pressure, the rates were off by a mean factor of 18.1 in ωB97M-V, 19.8 in PBE0-D3(BJ) and 86.0 in r²SCAN-D4. As free-energy barriers, in ωB97M-V, 8 differences between them of over 0.2 eV (0.68 on average) were 29% off, and 100% had the right sign. So ωB97M-V missed our pass mark (tenfold, with differences under 50% off and 85% right in sign). No transition metal's rate was checked, nor the slowing at low pressure. These rates aren't in the simulation.", "WCl5": {"fastest_at_400_°C": "WCl5 → WCl4 + Cl", "log10 of a ceiling on the calculated channels' forward rate per second at 200, 300 and 400 °C": {"ωB97M-V": [-11.3, -6.5, -3.4], "PBE0-D3(BJ)": [-12.7, -7.7, -4.2], "r²SCAN-D4": [-14.1, -8.8, -5.2], "ωB97M(2)": [-12.9, -7.8, -4.4], "CCSD(T)": [-11.7, -6.9, -3.6]}}, "CH3OH": {"fastest_at_400_°C": "CH3OH → CH3 + OH", "log10 of a ceiling on the calculated channels' forward rate per second at 200, 300 and 400 °C": {"ωB97M-V": [-27.2, -20.1, -15.0], "PBE0-D3(BJ)": [-26.3, -19.3, -14.4], "r²SCAN-D4": [-24.5, -17.9, -13.2], "ωB97M(2)": [-27.5, -20.3, -15.2], "CCSD(T)": [-26.8, -19.7, -14.8]}}}}, "simulated_growth": {"about": "Simulated every 25 °C. Growth is the metal's atoms a nm² in the last cycle, and counts from 0.15. It's unlimited, as in chemical vapour deposition, if it's over 30 or if a dose of the precursor by itself still deposits over a quarter as much after 200 to 1,900 s of it, on the shared steps, which lack any traps or routes that this cycle's add. That deposit may then still be changing, by tenfold or more. What one reactant deposits otherwise is named at about that share, and etching is a net loss of the metal. Such rates assume an endless supply of gas. Self-limited growth needn't be saturated, since the cycle may clear the residues that stop a reactant by itself. A window is where growth is self-limited, the metal's share of the deposit is within 9 at.% of the film's, the precursor doesn't go on depositing with its residues, and no foreign solid is named. One is named only if it's favoured at the end of every dose (in unlimited growth, of the precursor's), among the elements and the incomplete set of compounds, nearly all binary, that were calculated. The face also has to hold over one atom a nm² of each of its foreign elements, even if only in whole ligands, so a solid may be favoured within a window too. Of several, the one that gains most for each of its atoms is named, though another may be more stable. All four functionals put every checked deposition from a halide, a carbonyl or RuO4 too far uphill, by about half of its enthalpy's mean size, so a lack of growth, or etching, may be false even where they agree.", "doubt": "WCl4 leaves as fast as its vapour pressure in the model allows at 125 °C in rev-vdW-DF2; 75 °C in r²SCAN+rVV10; 150 °C in optB88-vdW. That rate is an upper bound, and the pressure can be several powers of ten off, so any etching, onset or end of growth there is unsure. Up to 400 °C the film is etched as WCl4 in only some functionals (375 to 400 °C in RPBE), so that may be their error.", "rev-vdW-DF2": {"outcomes": {"50 to 125 °C": "no growth of W", "150 to 175 °C": "no growth of W, with solid WCl4 favoured", "200 to 275 °C": "no growth of W, with solid WCl3 favoured", "300 to 325 °C": "no growth of W", "350 to 575 °C": "no growth of W, with solid C favoured", "600 to 625 °C": "no growth of W, with solid WC favoured", "650 °C": "self-limited growth, with solid WC favoured"}, "°C": [100, 150, 200, 250, 300, 350, 400], "W in a cycle": [0, 0, 0, 0, 0, 0, 0], "W from the precursor alone": [0, 0, 0, 0, 0, 0, 0], "still_changing_in_the_last_cycle": "600 to 650 °C", "at_400_°C_where_the_cycles_give_no_growth": {"left_on_each_nm2": {"C2*": 5.9, "Cl*": 0.98, "O*": 0.85}}}, "r²SCAN+rVV10": {"outcomes": {"50 to 100 °C": "no growth of W", "125 °C": "no growth of W, with solid WCl4 favoured", "150 to 275 °C": "no growth of W, with solid WCl3 favoured", "300 °C": "no growth of W, with solid WCl2 favoured", "325 to 350 °C": "no growth of W", "375 to 650 °C": "no growth of W, with solid C favoured"}, "°C": [100, 150, 200, 250, 300, 350, 400], "W in a cycle": [0, 0, 0, 0, 0, 0, 0], "W from the precursor alone": [0, 0, 0, 0, 0, 0, 0], "still_changing_in_the_last_cycle": "650 °C", "at_400_°C_where_the_cycles_give_no_growth": {"left_on_each_nm2": {"Cl*": 5.2, "C2*": 2.9, "O*": 1.3}}}, "optB88-vdW": {"outcomes": {"50 to 150 °C": "no growth of W", "175 °C": "no growth of W, with solid WCl2 favoured", "200 to 275 °C": "no growth of W, with solid WCl3 favoured", "300 to 325 °C": "no growth of W", "350 to 600 °C": "no growth of W, with solid C favoured", "625 °C": "self-limited growth, with solid WC favoured", "650 °C": "no growth of W, with solid WC favoured"}, "°C": [100, 150, 200, 250, 300, 350, 400], "W in a cycle": [0, 0, 0, 0, 0, 0, 0], "W from the precursor alone": [0.0057, 0.015, 0, 0, 0, 0, 0], "still_changing_in_the_last_cycle": "575 to 650 °C", "at_400_°C_where_the_cycles_give_no_growth": {"left_on_each_nm2": {"Cl*": 4.2, "C2*": 4.1, "O*": 0.068}}}, "RPBE": {"outcomes": {"50 to 350 °C": "no growth of W", "375 to 650 °C": "etching, with solid WC favoured"}, "°C": [100, 150, 200, 250, 300, 350, 400], "W in a cycle": [0, 0, 0, 0, 0, -0.14, -0.44], "W from the precursor alone": [0, 0, 0, 0, 0, -0.014, -0.4], "still_changing_in_the_last_cycle": "425 to 600 °C", "at_350_°C_where_the_cycles_give_no_growth": {"left_on_each_nm2": {"Cl*": 8.2, "C2*": 0.23}}}, "rev-vdW-DF2, if every adsorbate crowds every other": {"50 to 125 °C": "no growth of W", "150 to 175 °C": "no growth of W, with solid WCl4 favoured", "200 to 275 °C": "no growth of W, with solid WCl3 favoured", "300 to 450 °C": "no growth of W", "475 to 600 °C": "no growth of W, with solid WC favoured", "625 to 650 °C": "self-limited growth, with solid WC favoured"}, "rev-vdW-DF2, if a metal atom can join or leave the film with one halogen, as at a kink": {"50 to 125 °C": "no growth of W", "150 to 175 °C": "no growth of W, with solid WCl4 favoured", "200 to 275 °C": "no growth of W, with solid WCl3 favoured", "300 to 325 °C": "no growth of W", "350 to 575 °C": "no growth of W, with solid C favoured", "600 °C": "no growth of W, with solid WC favoured", "625 to 650 °C": "self-limited growth, with solid WC favoured"}}, "one_simulated_cycle": {"about": "Cycle 100 of rev-vdW-DF2's simulation at 650 °C, on each nm². Only the largest amounts are given.", "doses": [{"dose": "WCl5", "gases_given_off_less_taken_up": {"WCl5(g)": -230, "WCl4(g)": 230, "Cl2(g)": 110, "Cl(g)": 4.5}, "left_after_its_purge": {"C2*": 5.5, "Cl*": 2.0, "C*": 0.2}}, {"dose": "CH3OH", "gases_given_off_less_taken_up": {"H2(g)": 280, "CH3OH(g)": -140, "CO(g)": 140, "HCHO(g)": 2.8, "HCl(g)": 2.0}, "left_after_its_purge": {"C2*": 5.3, "C*": 0.45}}], "atoms_still_piling_up_in_each_cycle": {"C": 0.0066}}, "simulated_window_up_to_400_°C": {"rev-vdW-DF2": "none", "r²SCAN+rVV10": "none", "optB88-vdW": "none", "RPBE": "none", "agreement": "No functional has one.", "rev-vdW-DF2, if every adsorbate crowds every other": "none", "rev-vdW-DF2, if a metal atom can join or leave the film with one halogen, as at a kink": "none"}}